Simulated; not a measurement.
{"formula": "Bi2TeSe2", "space_group": "Immm", "property": "orbital make-up of the electronic states", "method": {"name": "r²SCAN+rVV10, with Löwdin's projections of the states", "program": "our DFT code", "known_error": "In our tests on 61 crystals, our DFT code and VASP agreed within 0.05 eV on a centre and 1 point on a share nine times in ten, but another choice of orbitals often changes a share by 10 to 60% of itself, and typically moves a centre by 0.1 eV, or by 0.3 for an early metal's d and 0.7 for a metal's p."}, "notes": ["Our DFT code projects the states on free atoms' orbitals, made orthogonal by Löwdin's method, and our own script averages over energy, so counts and shares are approximate.", "A shell's centre is the mean energy of the middle 80% of its filled states, over all its element's atoms, and its marks are the means around their 10% and 90% points. Its count includes its share of the bonds, so a formally empty shell has one too.", "Energies are from the valence-band top, and states are counted down to −17 eV. A shell may have gaps between its marks, so its centre is a mean and needn't be a level. Weight in a distant band can pull a mark far out, and the centre too.", "The shares of the highest filled and the lowest empty state are means over any states that are degenerate with them. Those within 0.3 eV can differ, since a flatter band nearby can outweigh that state.", "The rest of the states lies in shells that aren't named, such as most elements' outer s, or in no orbital, as between the atoms.", "These states are calculated without spin–orbit coupling, which would split Bi 6p, Se 4p and Te 5p, and could mix or swap the make-up of the band edges.", "The remaining notes are on the crystal's structure and ground state.", "Without spin–orbit coupling, the gap in r²SCAN+rVV10 of a compound of Pb, Bi or Po can be far wider than the real one, as it is in PbTe and Bi₂Te₃.", "With spin–orbit coupling a gap in r²SCAN+rVV10 is usually too narrow, so it needn't be nearer the real one than the gap without."], "caution": "The crystal's structure or ground state is in some doubt; see the notes after the results.", "values": {"filled_shells": {"Bi 6s": {"electrons_per_atom": 1.9, "centre_eV": -10.61, "lower_mark_eV": -13.5, "upper_mark_eV": -4.2}, "Bi 6p": {"electrons_per_atom": 2.4, "centre_eV": null, "lower_mark_eV": null, "upper_mark_eV": -1.8}, "Te 5s": {"electrons_per_atom": 1.8, "centre_eV": -10.22, "lower_mark_eV": -11.9, "upper_mark_eV": -7.5}, "Te 5p": {"electrons_per_atom": 4.5, "centre_eV": -1.53, "lower_mark_eV": -4.7, "upper_mark_eV": -0.4}, "Se 4p": {"electrons_per_atom": 4.5, "centre_eV": -2.43, "lower_mark_eV": -5.2, "upper_mark_eV": -0.7}}, "shares_within_0.3_eV_of_the_valence_band_top_percent": {"Te 5p": 55, "Se 4p": 32, "Bi 6s": 8, "Bi 6p": 3, "the rest": 1}, "shares_within_0.3_eV_of_the_conduction_band_bottom_percent": {"Bi 6p": 77, "Se 4p": 5, "Te 5p": 3, "the rest": 14}, "shares_of_the_highest_filled_state_percent": {"Te 5p": 58, "Se 4p": 31, "Bi 6s": 11, "the rest": 1}, "shares_of_the_lowest_empty_state_percent": {"Bi 6p": 84, "Te 5s": 1, "the rest": 16}}, "structure": {"cell": {"a": 4.267, "b": 5.841, "c": 13.392}, "sites": [["Bi", "4i", 0, 0, 0.1681], ["Te", "2b", 0, 0.5, 0.5], ["Se", "4j", 0.5, 0, 0.3177]], "relaxed_in": "r²SCAN+rVV10", "starting_structure": "a calculated one from the Alexandria database"}, "ground_state": {"method": "r²SCAN+rVV10", "program": "our DFT code", "energy_above_hull_meV_per_atom": 110, "magnetic_order": "none"}, "notes_on_the_results": {"notes": ["Part of Bi 6p lies far down, among the s bands, which pull its lower mark down to −10.7 eV, and can pull its centre too, which comes out at −3.96 eV, so neither is given as a value.", "The remaining notes are on the crystal's structure and ground state.", "Another structure of this formula, one from the Materials Project in space group R3m, lies 109 meV per atom below the crystal."]}, "run_times": {"this_property": ["Our DFT code, r²SCAN+rVV10 single point with density of states (5 atoms, 7×7×7 k-mesh, 14×14×14 k-mesh for the density of states): 19 s on 16 vCPUs (AMD EPYC)."]}}